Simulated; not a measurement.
{"formula": "Rb3Ac3PaSe8", "space_group": "R-3m", "property": "refractive index and optical absorption", "method": {"name": "r²SCAN+rVV10 by independent particles, moved to HSE06's gap, without excitons, local fields, phonons or spin–orbit coupling", "program": "dft", "known_error": "We have no test on magnets, and in our tests on 54 other crystals with direct gaps over 1.2 eV, it missed the refractive index measured below the gap by 3% on average."}, "notes": ["Spin–orbit coupling, which is left out, splits a partly filled f shell, and may change the gap and this spectrum markedly.", "The onsets share the error of HSE06's gap. We have no test on such magnets, and in our tests on four magnetic dioxides of actinides HSE06 missed the measured gap by 0.3 eV on average.", "The remaining notes are on the crystal's structure and ground state.", "Few compounds of Pa have been made, so a missing competing phase is likelier than usual.", "A partly filled 5f shell has several states in r²SCAN, and a calculation can end in one that is up to 0.1 eV per atom above the lowest, with another gap and another ranking of the magnetic orders.", "r²SCAN puts the filled 5f levels of protactinium too high and the empty ones too low, so the real gap may be much wider than r²SCAN's.", "With spin–orbit coupling a gap in r²SCAN+rVV10 is usually too narrow, so it needn't be nearer the real one than the gap without.", "r²SCAN+rVV10 can choose the wrong magnetic order, or give one to a crystal that really has none."], "caution": "Some of these results are doubtful; see the notes after them.", "structure": {"cell": {"a": 9.003, "c": 23.927}, "sites": [["Rb", "9d", 0.5, 0, 0.5], ["Ac", "9e", 0.5, 0, 0], ["Pa", "3a", 0, 0, 0], ["Se", "6c", 0, 0, 0.2628], ["Se", "18h", 0.1556, 0.8444, 0.0662]], "relaxed_in": "r²SCAN+rVV10", "starting_structure": "a calculated one from the Alexandria database"}, "values": {"refractive_index_at_long_wavelengths": 2.07, "electronic_permittivity": 4.28, "refractive_index_at_589_nm": 2.15, "refractive_index_at_589_nm_by_polarisation": {"across c": 2.2, "along c": 2.06}, "birefringence_at_long_wavelengths": 0.123, "birefringence_at_589_nm": 0.147, "abbe_number": null, "onset_of_direct_absorption_at_1_per_μm_eV": 4.14, "onset_above_band_gap_eV": 1.93, "onset_of_direct_absorption_at_10_per_μm_eV": 4.42, "direct_absorption_at_589_nm_per_μm": 0, "efficiency_of_an_ideal_solar_cell_0.5_μm_thick_by_direct_absorption_percent": 5.9}, "ground_state": {"method": "r²SCAN+rVV10", "program": "dft", "energy_above_hull_meV_per_atom": 37, "magnetic_order": "ferromagnetic", "kind_of_order_is_decided_in_this_method": false}, "notes_on_the_results": {"notes": ["Every transition is moved up by 1.32 eV, which makes the least direct gap 2.22 eV, as in HSE06. That is also its band gap.", "The transition across r²SCAN+rVV10's least direct gap, at Γ, is weak: its Kane energy 2|p|²/m is 0.01 eV, as a mean over polarisations (0.00 across c and 0.04 along c). The first transition at that point whose mean Kane energy is 1 eV or more lies 2.14 eV higher.", "Direct absorption that is under 1 per μm, but can still matter in a thick piece, begins at the least direct gap of 2.22 eV.", "Some polarisation reaches 1 per μm at 2.72 eV, but from 2.83 to 3.41 eV none does, and only at 4.15 eV do they all. By axis, it is first reached at 2.72 eV across c and 4.11 eV along c. In between, the strongest absorption falls back to 0.12 per μm, at 3.85 eV.", "Up to 9 eV, the mean ε₂, smoothed by 0.1 eV, has peaks of 5.0 at 5.1 eV and 6.8 at 7.9 eV.", "The mean index rises by 0.0641 from 656 to 486 nm, for an Abbe number of 18.0, which doesn't count, since the crystal absorbs at or near those wavelengths.", "Sunlight (AM1.5G) offers 10.3 mA/cm² above the band gap of 2.22 eV, of which a film 500 nm thick on a mirror, with no reflection at its front, absorbs 3.4. With only the radiative loss of a perfect absorber with that gap, a film's efficiency would be 5.9%. That is as uncertain as the absorption near the edge.", "The shift exceeds the gap that it corrects, so the strength of the absorption near the edge is uncertain. Where that absorption is strong, the index is uncertain too, even at long wavelengths. In a magnet one shift for all transitions is crude, and those within an ion's own shell, which colour many such crystals, are missing. With Pa, spin–orbit coupling could lower the edge by anything from almost nothing to about 1.2 eV, and no value from this spectrum is corrected for that. If p, d or f levels of Pa form a band edge, spin–orbit coupling mixes them, which can brighten a weak or forbidden transition, though not one that parity forbids, and can shrink the spread between polarisations. r²SCAN+rVV10 misplaces the f levels of Pa, so the transitions from or to them are unreliable.", "A weaker band lies below the main absorption, and the onset at 1 per μm may be either's.", "The remaining notes are on the crystal's structure and ground state.", "The ground state's moments on protactinium are the spins alone, without the orbital moments that spin–orbit coupling brings. The real moments on protactinium, and their order, may be quite different, or they may vanish.", "The magnetic order is undecided, since the lowest states are too close to rank with confidence. The spins lie 9.0 Å or more apart and hardly couple, so they would be paramagnetic at all but the lowest temperatures."]}, "run_times": {"this_property": ["HSE06 single point with band energies, 2 runs (15 atoms, 2×2×2 k-mesh, bands at 2 k-points, spin-polarised): 4.5 to 5.4 min each on 32 vCPUs (Intel Xeon).", "PBEsol+U single point, 2 runs (15 atoms, 9 k-points, spin-polarised): 42 to 45 s each on 4 vCPUs (Intel Xeon).", "PBEsol+U search for the lowest filling of the orbitals (15 atoms, 9 k-points, spin-polarised, light settings): 42 s on 4 vCPUs (Intel Xeon).", "r²SCAN+rVV10 single point with independent-particle optics, 2 runs (15 atoms, 4×4×4 k-mesh, spin-polarised): 89 s (1 k-point for the optics, 74 empty bands) and 43 min (143 empty bands, k·p interpolation between the k-points) on 16 vCPUs (Intel Xeon).", "Together these used 17 vCPU-hours."]}}